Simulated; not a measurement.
{"formula": "CoPO4", "space_group": "Pna2_1", "property": "refractive index and optical absorption", "method": {"name": "r²SCAN+U by independent particles, moved to HSE06's gap, without excitons, local fields, phonons or spin–orbit coupling", "program": "dft", "known_error": "We have no test on magnets, and in our tests on 54 other crystals with direct gaps over 1.2 eV, it missed the refractive index measured below the gap by 3% on average."}, "notes": ["In a magnet one shift for all transitions is crude, and those within an ion's own shell, which colour many such crystals, are missing.", "The onsets share the error of HSE06's gap. In our tests on 44 magnetic insulators of 3d metals, HSE06 missed the measured gap, mostly an edge of absorption, by 0.7 eV on average, and was usually too wide.", "Coordinates of k are in the reciprocal axes of the conventional cell.", "The remaining notes are on the crystal's structure and ground state.", "In our tests on oxides, the gap in r²SCAN with a U missed measured ones by 0.5 eV on average, and was about as often too wide as too narrow.", "r²SCAN+U can choose the wrong magnetic order, or give one to a crystal that really has none."], "caution": "The crystal's structure or ground state is in some doubt; see the notes after the results.", "structure": {"cell": {"a": 10.265, "b": 7.565, "c": 5.016}, "sites": [["Co", "4a", 0.1055, 0.1926, 0], ["P", "4a", 0.172, 0.9646, 0.4915], ["O", "4a", 0.0715, 0.8164, 0.5468], ["O", "4a", 0.1363, 0.1337, 0.6427], ["O", "4a", 0.176, 0.0043, 0.1919], ["O", "4a", 0.1934, 0.3963, 0.0791]], "relaxed_in": "r²SCAN+U (U = 2.3 eV on Co)", "starting_structure": "a calculated one from the Materials Project"}, "values": {"refractive_index_at_long_wavelengths": 1.71, "electronic_permittivity": 2.92, "refractive_index_at_589_nm": 1.79, "refractive_index_at_589_nm_by_polarisation": {"along a": 1.85, "along b": 1.8, "along c": 1.72}, "birefringence_at_long_wavelengths": 0.095, "birefringence_at_589_nm": 0.129, "abbe_number": 9.2, "onset_of_direct_absorption_at_1_per_μm_eV": 3.18, "onset_above_band_gap_eV": 0.0, "onset_of_direct_absorption_at_10_per_μm_eV": 3.3, "direct_absorption_at_589_nm_per_μm": 0, "efficiency_of_an_ideal_solar_cell_0.5_μm_thick_by_direct_absorption_percent": 2.9}, "ground_state": {"method": "r²SCAN+U", "program": "dft", "energy_above_hull_meV_per_atom": 69, "magnetic_order": "antiferromagnetic"}, "notes_on_the_results": {"notes": ["Every transition is moved up by 1.40 eV, which makes the least direct gap 3.18 eV, as in HSE06. That is also its band gap.", "The transition across r²SCAN+U's least direct gap, at the zone-boundary point k = (0, 0, 0.5), is weak: its Kane energy 2|p|²/m is 0.12 eV, as a mean over polarisations (0.00 along a, 0.37 along b and 0.00 along c). No transition at that point up to 3.0 eV higher has a mean Kane energy of 1 eV.", "The polarisations' onsets lie close together: their spread, from where one reaches 1 per μm to where all do, is 0.05 eV.", "Up to 10 eV, the mean ε₂, smoothed by 0.1 eV, has peaks of 2.3 at 3.9 eV, 2.3 at 4.7 eV and 1.8 at 5.4 eV.", "Sunlight (AM1.5G) offers 1.1 mA/cm² above the band gap of 3.18 eV, of which a film 500 nm thick on a mirror, with no reflection at its front, absorbs 1.1. With only the radiative loss of a perfect absorber with that gap, a film's efficiency would be 2.9%.", "The remaining notes are on the crystal's structure and ground state.", "Another structure of this formula, one from the Materials Project in space group Cmcm, lies 54 meV per atom below the crystal.", "Another structure of this formula, one from the Materials Project in space group Pnma, lies 47 meV per atom below the crystal."]}, "run_times": {"this_property": ["HSE06 single point with band energies (24 atoms, 16 k-points, bands at 4 k-points, spin-polarised): 97 s on 16 vCPUs (Intel Xeon).", "r²SCAN+U single point with independent-particle optics (24 atoms, 96 k-points, 48-point k-mesh for the optics, 192 bands, k·p interpolation between the k-points, spin-polarised): 60 s on 16 vCPUs (AMD EPYC).", "r²SCAN+U single point with independent-particle optics (24 atoms, 96 k-points, 1 k-point for the optics, 56 empty bands, spin-polarised): 2.8 min on 16 vCPUs (Intel Xeon).", "Together these used 86 vCPU-minutes."]}}